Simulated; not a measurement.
{"material": "amorphous Hf₆₀La₂₁Si₁₀Zr₉ oxide", "family": "amorphous high-κ oxides", "design": {"base": "Hf", "second": "Zr", "second_percent": 9, "third": "Si", "third_percent": 10, "fourth": "La", "fourth_percent": 21, "nitrogen": 0}, "nominal_atomic_percent": {"Hf": 20.73, "La": 7.25, "O": 65.46, "Si": 3.45, "Zr": 3.11}, "method": "The learned potential PET-MAD-S 1.6 cooled 6 melts of about 99 atoms (starting temperature 4300 to 4500 K) at 94 to 99 K/ps, with its pressure corrected to DFT's, to 45% of their starting temperature, and then to 300 K in a few ps. r²SCAN+rVV10 then relaxed each glass's atoms and volume at 0 K. Springs kept the hot anions from pairing. So fast a quench leaves more disorder than a real glass has, and the composition may really crystallise or unmix. VASP then calculated the cells in r²SCAN+rVV10 at one k-point, without spin. A cell counts as relaxed if no force is over 0.15 eV/Å. A learned potential proposes how the ions follow a strain or a field, and directions in which it slides are pinned. That can leave one cell's modulus a fifth too high. The moduli are Voigt's averages, an upper bound. Neighbours are counted within 1.32 times the cation's usual distance to its three nearest anions, and their means are over the cations. The mean bond length averages each kind of bond's median. The formation energy is from the elements' crystals and molecules, whose runs had their own cutoff and k-meshes, with no correction. The electrons' responses are plain r²SCAN's. The spectrum is of independent electrons on a finer mesh, with the empty bands raised by HSE06's shift. Tauc's line is fitted where α is 30,000 to 200,000 per cm, and no gap is given where it ends well below the cells' lowest transitions. The index is at 633 nm, from ε∞ in a finite field, with that spectrum's dispersion.", "check_against_measurements": {"summary": "Against measurements on dense films and bulk glasses of oxides and oxynitrides, this method's mean error, and its root-mean-square error in a change, were: density 1% low and 5% (45 cases); Young's modulus 18% low and 21% (29 cases); index 1% high and 3% (34 cases); dielectric constant κ 3% low and 37% (76 cases); Tauc gap 13% low and 23% (31 cases, and 1 with no value). Over amorphous materials of all sorts, they were 1% high and 2% for 50 bond lengths, and 1% high and 13% for 53 coordination numbers. No formation energy or thermal conductivity was compared.", "properties": {"density": {"bar": "met", "least_change_taken_as_resolved": "12%"}, "Young's modulus": {"bar": "missed, with an error in a change of 21% (23% among films), against a bar of 11% and 64% for predicting no change", "least_change_taken_as_resolved": "26%"}, "refractive index": {"bar": "missed, with an error in a change of 4.1% among films, against a bar of 3.5% and 19% for predicting no change", "least_change_taken_as_resolved": "7%"}, "dielectric constant κ": {"bar": "missed, with an error in a change of 37% (45% among films), against a bar of 15% and 90% for predicting no change", "least_change_taken_as_resolved": "57%"}, "Tauc gap": {"bar": "missed, with an error in a change of 23%, against a bar of 9% and 39% for predicting no change", "least_change_taken_as_resolved": "26%"}, "mean bond length": {"bar": "missed, with an error in a change of 2.7% among films, against a bar of 2% and 22% for predicting no change", "least_change_taken_as_resolved": "4%"}, "mean coordination number": {"bar": "missed, with an error in a change of 13% (15% among films), against a bar of 10% and 69% for predicting no change", "least_change_taken_as_resolved": "17%"}}}, "density_g_per_cm3": {"mean": 7.626, "standard_error": 0.13, "cells": 6}, "youngs_modulus_gpa": {"mean": 123.569, "standard_error": 7.714, "cells": 5}, "refractive_index": {"mean": 2.011, "standard_error": 0.021, "cells": 4}, "static_dielectric_constant": {"mean": 18.027, "standard_error": 1.583, "cells": 4}, "tauc_gap_ev": {"mean": 5.548, "standard_error": 0.092, "cells": 4}, "mean_coordination": {"mean": 6.272, "standard_error": 0.091, "cells": 6}, "mean_bond_length_angstrom": {"mean": 2.174, "standard_error": 0.01, "cells": 6}, "formation_energy_ev_per_atom": {"mean": -3.67, "standard_error": 0.012, "cells": 6}, "reuss_lower_bound_on_youngs_modulus_gpa": 112.563, "neighbours": {"Hf": {"O": {"number": 6.306, "median_distance_angstrom": 2.102}}, "La": {"O": {"number": 7.25, "median_distance_angstrom": 2.505}}, "O": {"Hf": {"number": 2.005, "median_distance_angstrom": 2.102}, "La": {"number": 0.818, "median_distance_angstrom": 2.505}, "Si": {"number": 0.208, "median_distance_angstrom": 1.633}, "Zr": {"number": 0.282, "median_distance_angstrom": 2.123}}, "Si": {"O": {"number": 4.05, "median_distance_angstrom": 1.633}}, "Zr": {"O": {"number": 6.111, "median_distance_angstrom": 2.123}}}, "spectrum": {"note": "Near and below the gap it includes the defect states that so fast a quench leaves.", "photon_energy_ev": [4.5, 5.0, 5.5, 6.0, 6.5, 7.0, 7.5, 8.0, 8.5], "epsilon_2": [0.0, 0.0, 0.028, 0.305, 1.165, 2.561, 3.92, 4.588, 4.795]}, "notes_on_the_results": {"remarks": ["Cell 3 gave no elastic constants. They came out unstable, which this method's noise can cause.", "HSE06's highest filled and lowest empty levels at Γ, which may be a defect's, lie 5.35, 5.18, 5.51, 5.49 eV apart in the cells. It puts the six levels on each side of the gap 1.14 eV further apart, on average, than r²SCAN does.", "Tauc's line is fitted to the cells' mean r²SCAN spectrum of independent electrons, raised by that much, where α is 30,000 to 200,000 cm⁻¹. α first reaches 10,000 cm⁻¹ at 5.75 eV and 100,000 cm⁻¹ at 6.35 eV.", "The cells' own indices are 2.026, 2.063, 1.984, 1.969, and those cells' mean density is 7.530 g/cm³."]}, "run_times": ["melt and quench on the learned potential PET-MAD-S 1.6 (with VASP's single points, to correct its pressure), 6 runs (96 to 101 atoms): 5,846 to 8,310 s each on 4 vCPUs (AMD EPYC).", "r²SCAN+rVV10 relaxation in VASP, 6 runs (96 to 101 atoms): 812 to 3,730 s each on 16 vCPUs (AMD EPYC).", "r²SCAN response to a field in VASP, 4 runs (96 to 101 atoms): 1,242 to 3,422 s each on 16 vCPUs (AMD EPYC, Intel Xeon).", "r²SCAN+rVV10 force constants in VASP, 4 runs (96 to 101 atoms): 500 to 1,126 s each on 16 vCPUs (AMD EPYC).", "r²SCAN+rVV10 elastic constants in VASP, 5 runs (96 to 101 atoms): 1,010 to 1,943 s each on 16 vCPUs (AMD EPYC, Intel Xeon).", "HSE06 levels in VASP, 4 runs (96 to 101 atoms): 206 to 442 s each on 16 vCPUs (AMD EPYC).", "r²SCAN optical spectrum in VASP, 4 runs (96 to 101 atoms): 797 to 1,263 s each on 16 vCPUs (AMD EPYC, Intel Xeon).", "r²SCAN+rVV10 elastic constants in VASP, with no result: 1,306 s on 16 vCPUs (AMD EPYC)."]}